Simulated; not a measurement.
{"formula": "CaLaAlO4", "space_group": "I4mm", "property": "phonon spectrum", "method": {"name": "harmonic phonons by finite displacements in r²SCAN", "program": "The DFT code for the forces and phonopy 4.13 for the interpolation, with our own scripts for the force constants and sums", "known_error": "In our tests of r²SCAN on insulators without moments, the highest optical frequency at Γ, without any longitudinal shift, was typically 1.3% from the measured one (91 crystals) and the entropy at 298 K 1.2% (62), with nine in ten within about 6 and 4%, but one soft polar mode was 30% too low."}, "notes": ["The force constants are from frozen waves at 10 distinct wavevectors, on a superlattice that is at least 10 Å across.", "The LO–TO splitting is from Born charges and ε∞ found by perturbation theory with r²SCAN.", "The optical frequencies at Γ are without the shift of the longitudinal modes.", "The sums over the modes are given whether or not the crystal survives to each temperature, and leave out anharmonicity and thermal expansion.", "An instability between the calculated wavevectors could be missed, as could a weak one to a uniform strain.", "The Debye temperature is that of a Debye spectrum with the same mean frequency, and can lie far from the usual one, which rests on the sound waves.", "The dispersion's lines are in the reciprocal axes of the conventional cell, and run from Γ up to the wave that doubles the primitive cell. A point with * is interpolated, which is least sure for the lowest branches, and can make a real mode imaginary. At ζ = 0 the longitudinal modes have their shift for that direction.", "Wavevectors q are in the reciprocal axes of the conventional cell.", "The remaining notes are on the crystal's structure and ground state.", "The gap in r²SCAN is typically 20 to 30% too narrow, by our tests."], "structure": {"cell": {"a": 3.701, "c": 12.346}, "sites": [["Ca", "2a", 0, 0, 0], ["La", "2a", 0, 0, 0.2844], ["Al", "2a", 0, 0, 0.6285], ["O", "2a", 0, 0, 0.4765], ["O", "2a", 0, 0, 0.8103], ["O", "4b", 0, 0.5, 0.1407]], "relaxed_in": "r²SCAN", "starting_structure": "a calculated one, made by putting other elements into a structure from the Materials Project or the Crystallography Open Database and relaxing it with the learned potential PET-OMat"}, "values": {"has_imaginary_modes": false, "highest_frequency_cm-1": 795, "optical_frequencies_at_gamma_cm-1": [139, 139, 178, 178, 248, 273, 290, 290, 295, 295, 296, 332, 450, 450, 530, 614, 721, 721], "highest_longitudinal_frequency_at_gamma_cm-1": 778, "frequencies_at_zone_boundary_cm-1": {"q = (0, 0, 1)": [82, 82, 133, 133, 151, 187, 187, 208, 250, 250, 293, 318, 318, 329, 434, 450, 450, 606, 703, 721, 721], "q = (1/2, 1/2, 0)": [97, 136, 143, 146, 155, 158, 187, 226, 248, 263, 263, 324, 419, 420, 430, 519, 525, 563, 566, 576, 790], "q = (1/2, 0, 1/2)": [99, 111, 139, 150, 160, 214, 220, 259, 278, 289, 302, 364, 398, 399, 410, 463, 495, 553, 637, 711, 726]}, "dispersion_cm-1": {"(ζ, 0, 0)": {"ζ = 0": [0, 0, 0, 139, 139, 178, 248, 269, 273, 290, 294, 295, 296, 332, 335, 450, 530, 578, 614, 721, 778], "ζ = 1/4*": [82, 95, 125, 142, 166, 189, 204, 245, 276, 292, 301, 332, 335, 366, 407, 442, 511, 577, 607, 717, 760], "ζ = 1/2": [99, 116, 140, 150, 156, 214, 220, 248, 275, 302, 311, 355, 398, 398, 410, 469, 489, 556, 636, 711, 726], "ζ = 3/4*": [89, 97, 122, 146, 166, 189, 206, 240, 267, 273, 299, 344, 347, 361, 417, 443, 524, 561, 626, 716, 757], "ζ = 1": [82, 82, 133, 133, 151, 187, 187, 208, 250, 250, 293, 318, 318, 329, 434, 450, 450, 606, 703, 721, 721]}, "(ζ, ζ, 0)": {"ζ = 0": [0, 0, 0, 139, 139, 178, 248, 269, 273, 290, 294, 295, 296, 332, 335, 450, 530, 578, 614, 721, 778], "ζ = 1/8*": [64, 67, 101, 144, 146, 184, 227, 249, 266, 282, 296, 311, 336, 355, 362, 460, 520, 579, 606, 700, 786], "ζ = 1/4": [111, 112, 123, 149, 165, 202, 206, 237, 251, 280, 280, 338, 367, 397, 423, 492, 497, 565, 598, 641, 795], "ζ = 3/8*": [114, 134, 138, 144, 158, 191, 210, 234, 239, 257, 268, 341, 376, 421, 463, 505, 525, 544, 574, 595, 793], "ζ = 1/2": [97, 136, 143, 146, 155, 158, 187, 226, 248, 263, 263, 324, 419, 420, 430, 519, 525, 563, 566, 576, 790]}, "(0, 0, ζ)": {"ζ = 0": [0, 0, 0, 139, 139, 178, 178, 253, 290, 290, 292, 295, 295, 332, 449, 450, 450, 595, 711, 721, 721], "ζ = 1/4*": [29, 29, 47, 138, 138, 179, 179, 250, 279, 279, 290, 304, 304, 331, 447, 450, 450, 597, 710, 721, 721], "ζ = 1/2": [55, 55, 92, 137, 137, 182, 182, 240, 266, 266, 290, 312, 312, 330, 442, 450, 450, 601, 707, 721, 721], "ζ = 3/4*": [75, 75, 131, 135, 135, 185, 185, 222, 254, 254, 291, 317, 317, 329, 437, 450, 450, 605, 704, 721, 721], "ζ = 1": [82, 82, 133, 133, 151, 187, 187, 208, 250, 250, 293, 318, 318, 329, 434, 450, 450, 606, 703, 721, 721]}}, "density_of_states": {"bin_width_cm-1": 40, "percent_of_modes": [0, 1, 7, 12, 9, 8, 9, 8, 6, 5, 5, 5, 5, 4, 3, 4, 1, 2, 1, 4]}, "mean_frequency_cm-1": 344, "mean_frequency_by_element_cm-1": {"Ca": 206, "La": 148, "Al": 434, "O": 405}, "debye_temperature_of_the_mean_frequency_K": 660, "widest_gap_cm-1": 0, "zero_point_energy_meV_per_atom": 64.0, "vibrational_free_energy_meV_per_atom": {"50 K": 64, "100 K": 63, "200 K": 54, "298 K": 37, "600 K": -50, "1000 K": -222}, "vibrational_entropy_J_per_K_mol_atoms": {"50 K": 0.9, "100 K": 4.5, "200 K": 12.6, "298 K": 19.7, "600 K": 34.8, "1000 K": 47.0}, "isochoric_heat_capacity_J_per_K_mol_atoms": {"50 K": 2.6, "100 K": 8.1, "200 K": 15.6, "298 K": 19.4, "600 K": 23.2, "1000 K": 24.3}, "isochoric_specific_heat_at_298_K_J_per_g_K": 0.504, "mean_on_site_force_constant_N_per_m": {"Ca": 118, "La": 225, "Al": 342, "O": 187}, "rms_displacement_along_one_axis_at_298_K_Å": {"Ca": 0.082, "La": 0.062, "Al": 0.064, "O": 0.082}, "rms_displacement_along_one_axis_at_0_K_Å": {"Ca": 0.049, "La": 0.031, "Al": 0.043, "O": 0.058}, "rms_displacement_by_axis_at_298_K_Å": {"Ca": {"c": 0.069, "perpendicular to c": 0.088}, "La": {"c": 0.057, "perpendicular to c": 0.064}, "Al": {"c": 0.08, "perpendicular to c": 0.054}, "O": {"c": 0.082, "perpendicular to c": 0.083}}}, "ground_state": {"method": "r²SCAN", "program": "dft", "energy_above_hull_meV_per_atom": 29, "magnetic_order": "none"}, "notes_on_the_results": {"notes": ["The zone's boundary is listed only where a wave doubles the cell. The softest mode there has 82% of its kinetic energy on La and 11% on O, and moves the atoms mostly perpendicular to c. La moves furthest.", "The spectrum has no gap wider than 6 cm⁻¹."]}, "run_times": {"this_property": ["r²SCAN single point, 40 runs: from 8 s (7 atoms, 256 k-points) to 36 s (14 atoms, 128 k-points) on 4 vCPUs (AMD EPYC), summing to 16 min.", "r²SCAN single point, 44 runs (28 atoms, 64 k-points): 12 to 34 s each on 16 vCPUs, summing to 13 min.", "r²SCAN DFPT permittivity and Born charges with their ground state (7 atoms, 100 k-points, further k-points of its own for the field's response): 15 s on 4 vCPUs (AMD EPYC).", "phonopy, phonon spectrum and thermal properties from given force constants (7 atoms): 2 s on 4 vCPUs (AMD EPYC).", "phonopy, phonon density of states from given force constants (7 atoms): 2 s on 4 vCPUs (AMD EPYC).", "phonopy, phonon dispersion from given force constants (7 atoms): 2 s on 4 vCPUs (AMD EPYC).", "Together these used 4.5 vCPU-hours."]}}